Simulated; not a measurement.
{"formula": "LaSc2Ag2", "space_group": "P4/mbm", "property": "plasma frequency and Fermi velocity", "method": {"name": "r²SCAN", "program": "The DFT code and BoltzTraP2 26.3.1", "known_error": "In our tests on 28 metals, its plasma frequencies missed the measured ones by 13% in the median and were mostly too high, most of all in the magnets Fe and FeSn, at 1.7 and 2.6 times the measured."}, "notes": ["BoltzTraP2 interpolated the bands from 125 irreducible k-points. The sums over the Fermi surface are at 300 K, without spin–orbit coupling. The plasma frequency is Drude's, unscreened. All electrons are taken to have one mean free path λ, which isn't calculated. Correlations that make electrons heavier are left out.", "These are the figures of the magnetic order that is given, and can change much with that order."], "caution": "The crystal's structure or ground state is in some doubt; see the notes after the results.", "values": {"plasma_frequency_eV": 2.17, "rms_fermi_velocity_1e5_m_per_s": 2.24, "resistivity_times_mean_free_path_1e-16_ohm_m2": 26.1, "lowest_plasma_frequency_eV": 2.09, "highest_plasma_frequency_eV": 2.31, "resistivity_times_mean_free_path_along_best_axis_1e-16_ohm_m2": 24.1, "resistivity_times_mean_free_path_along_worst_axis_1e-16_ohm_m2": 27.3}, "structure": {"cell": {"a": 8.171, "c": 3.594}, "sites": [["La", "2a", 0, 0, 0], ["Sc", "4h", 0.1594, 0.6594, 0.5], ["Ag", "4g", 0.3747, 0.8747, 0]], "relaxed_in": "r²SCAN", "starting_structure": "a calculated one from the Alexandria database"}, "ground_state": {"method": "r²SCAN", "program": "dft", "energy_above_hull_meV_per_atom": 121, "magnetic_order": "antiferromagnetic"}, "notes_on_the_results": {"notes": ["The plasma frequency is 2.09 eV in the ab plane and 2.31 along c, with a root mean square of 2.17. On their own k-mesh, these sums have 0.86 states per eV and atom at the Fermi level.", "The resistivity times λ is 27.3 × 10⁻¹⁶ Ω m² in the ab plane and 24.1 along c, with a harmonic mean of 26.1.", "The remaining notes are on the crystal's structure and ground state.", "Only some starts reach its moments, and DFT often gives such a metal moments that the real one lacks, so this one's may not be real."]}, "run_times": {"this_property": ["r²SCAN single point with band energies, 5 runs (20 atoms, 200 k-points, spin-polarised): from 1.9 min (bands at 26 k-points) to 4.5 min (bands at 320 k-points) on 16 vCPUs (Intel Xeon), summing to 17 min.", "BoltzTraP2, band interpolation and Boltzmann transport, 3 runs (20 atoms, 32 bands): from 4 s (26 irreducible k-points) to 6 s (58 irreducible k-points) on 4 vCPUs (AMD EPYC), summing to 14 s.", "Together these used 4.5 vCPU-hours."]}}